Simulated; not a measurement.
{"reaction": "Hf(NMe2)3(dmae) → Hf(NMe2)3 + dmae", "what": "Loss of dmae from tris(dimethylamido)(2-dimethylaminoethoxo)hafnium as a radical, in the gas", "ligands": {"NMe2": "dimethylamido", "dmae": "2-dimethylaminoethoxo"}, "about": "Each species is calculated as one uncharged molecule in vacuum, in its lowest form found, whatever its form in a real solid, liquid or vapour. Molecules are chosen to fill series, and some have never been made.", "series": ["Loss of dmae from M(NMe2)3(dmae) as a radical, in the gas", "Loss of X from Hf(NMe2)3X as a radical, in the gas"], "method": {"program": "The DFT code, in Gaussian basis sets, with all electrons and scalar relativity (X2C).", "structures": "Shapes, conformers and spins were searched with the learned potential OrbMol-v2. The lowest few of each spin were then relaxed in PBE0-D3(BJ), which also gave the harmonic vibrations. That used x2c-TZVPPall on C and H, and the energies' basis on other atoms.", "energies": "Single points on those structures, each with a search for lower electronic states, in x2c-TZVPPall (quadruple zeta from K on) with added diffuse functions, and with no counterpoise correction. Open shells are unrestricted, and so is a singlet where that lowers it. Each species has the spin that is lowest in ωB97M-V, which is the main method. ωB97M(2) is a double hybrid. Its second-order term can fail badly for a partly filled d shell, above all in the first row.", "CCSD(T)": "On restricted Hartree–Fock orbitals, in x2c-TZVPPall, plus MP2's change on going to x2c-QZVPPall with added diffuse functions. Hf to Hg instead have cc-pwCVTZ-PP and cc-pwCVQZ-PP, with core potentials. The valence is correlated, with any shells just under it, and the rest is frozen. It isn't extrapolated to a complete basis.", "thermal_terms": "An ideal gas at 1 bar, of rigid rotors with PBE0-D3(BJ)'s unscaled harmonic vibrations. The entropy of modes under about 100 cm⁻¹ is damped by Grimme's formula. Only one conformer counts, so entropies and free energies of floppy molecules are rough. All the methods share these terms, and the spin–orbit shift.", "charges_and_bond_orders": "Intrinsic charges and spin populations come from the DFT code's own form of intrinsic atomic orbitals, and bond orders are Wiberg–Mayer indices in similar orbitals.", "spin_orbit_coupling": "Its shift is that of self-consistent two-component PBE0, in a triple-zeta basis with spin–orbit core potentials on heavy atoms. A light degenerate radical has its first-order lowering instead, and a free F, Cl or Br atom has its hydride's shift plus that lowering (an atom's from the DFT code's built-in PBE atom)."}, "check_against_measurements": "This reaction counts as unchecked, as the check had too few cases like it. On 30 measured transition metals' bond enthalpies (nearly all to F, Cl or methyl, and none of them to Zr or Hf), ωB97M-V is off by a mean of 18 kJ/mol (4.8%), and passes the marks that were set beforehand.", "check_of_the_search": "Of 139 random reactions that were searched again, with 2.5 times the effort and other random starts, 0 of 263 species and 2 of 32 saddles came out over 4 kJ/mol lower. The largest fall in a barrier was 41 kJ/mol (13%). The reaction enthalpies moved by a mean of 0.1 kJ/mol (0.04%). That leaves out 1 whose repeat hadn't ended.", "products_less_reactants": {"enthalpy_at_298_K_kJ_per_mol": {"ωB97M-V": 546.4, "PBE0-D3(BJ)": 502.9, "r²SCAN-D4": 486.5, "ωB97M(2)": 549.0, "CCSD(T)": 558.5}, "agreement": "The 5 values agree on its sign. They span 72 kJ/mol, or 13% of ωB97M-V's.", "its_parts_kJ_per_mol": {"ωB97M-V electronic energy": 557.7, "spin–orbit shift": -0.2, "PBE0-D3(BJ) zero-point energy": -13.5, "heating to 298 K": 2.4}, "PBE0-D3(BJ)_entropy_at_298_K_J_per_mol_K": 224, "ωB97M-V_Gibbs_energy_at_1_bar_kJ_per_mol": {"298 K": 480, "500 K": 434, "700 K": 388}, "D3(BJ)_dispersion's_part_of_PBE0's_value_kJ_per_mol": 37.3}, "the_broken_bond_in_PBE0-D3(BJ)": {"ligand": "dmae", "binds": "by 2 of its 2 possible donor atoms", "distances_Å": {"Hf–O": 1.99, "Hf–N": 2.592}, "sum_of_those_bonds'_orders": 1.05, "ligand's_intrinsic_charge_e": -0.31, "ligand's_Bader_charge_e": -0.66, "electronic_energy_to_part_the_unrelaxed_fragments_kJ_per_mol": 595, "their_relaxation_afterwards_kJ_per_mol": {"the rest": -47, "the ligand": -34}}, "ceilings_on_the_rate": {"method": "A rough ceiling, as no path was searched: the equilibrium constant, times the rate at which the two products would rejoin if every collision of hard spheres 5 Å across did so, and at most kT/h. A barrier to rejoining, a change of spin or the need to line up makes the real rate lower, perhaps by powers of ten. It's the forward rate alone, in the high-pressure limit, so a small molecule at a reactor's pressure can be far slower, and a surface far faster. The rates aren't checked against measurements, and an error of 10 kJ/mol changes one 8-fold at 300 °C. The methods share their entropies, whose error can be tenfold too, and isn't in the spread.", "200 °C": {"log10_of_the_rate_per_s": {"ωB97M-V": -38.9, "PBE0-D3(BJ)": -34.1, "r²SCAN-D4": -32.3, "ωB97M(2)": -39.2, "CCSD(T)": -40.2}, "spread_across_methods_in_powers_of_ten": 7.9, "in_ωB97M-V": {"set_by": "the products' parting", "ΔH_kJ_per_mol": 545, "log10_of_the_prefactor_of_exp(−ΔH/RT)_per_s": 21.3}}, "300 °C": {"log10_of_the_rate_per_s": {"ωB97M-V": -28.4, "PBE0-D3(BJ)": -24.4, "r²SCAN-D4": -22.9, "ωB97M(2)": -28.6, "CCSD(T)": -29.5}, "spread_across_methods_in_powers_of_ten": 6.6, "in_ωB97M-V": {"set_by": "the products' parting", "ΔH_kJ_per_mol": 544, "log10_of_the_prefactor_of_exp(−ΔH/RT)_per_s": 21.2}}, "400 °C": {"log10_of_the_rate_per_s": {"ωB97M-V": -21.0, "PBE0-D3(BJ)": -17.6, "r²SCAN-D4": -16.4, "ωB97M(2)": -21.2, "CCSD(T)": -21.9}, "spread_across_methods_in_powers_of_ten": 5.6, "in_ωB97M-V": {"set_by": "the products' parting", "ΔH_kJ_per_mol": 543, "log10_of_the_prefactor_of_exp(−ΔH/RT)_per_s": 21.1}}}, "species": [{"species": "Hf(NMe2)3(dmae)", "name": "tris(dimethylamido)(2-dimethylaminoethoxo)hafnium", "formula": "C10H28HfN4O", "spin": "singlet", "starts_relaxed": {"by the learned potential": 32, "by DFT, until clearly higher": 2}, "in_PBE0-D3(BJ)": {"bonds_to_the_centre": [{"ligand": "NMe2", "count": 2, "distances_Å": {"Hf–N": 2.047}, "bond_order": 0.93, "relaxed_force_constant_N_per_m": 283, "ligand's_intrinsic_charge_e": -0.36}, {"ligand": "NMe2", "count": 1, "distances_Å": {"Hf–N": 2.061}, "bond_order": 0.87, "relaxed_force_constant_N_per_m": 254, "ligand's_intrinsic_charge_e": -0.4}, {"ligand": "dmae", "count": 1, "binds": "by 2 of its 2 possible donor atoms", "distances_Å": {"Hf–O": 1.99, "Hf–N": 2.592}, "sum_of_those_bonds'_orders": 1.05, "ligand's_intrinsic_charge_e": -0.31}], "angles_degrees": {"N–Hf–N": [85, 91, 97, 106, 108, 162], "N–Hf–O": [70, 96, 117, 128]}, "centre's_charge_e": {"intrinsic": 1.43, "Bader": 2.52}, "dipole_moment_D": 3.79, "highest_filled_level_eV": -5.25, "orbital_gap_eV": 4.9, "zero_point_energy_kJ_per_mol": 1021.3, "entropy_at_298_K_J_per_mol_K": 664, "strongest_harmonic_infrared_bands_[cm⁻¹,km/mol]": [[991, 338], [2944, 246], [2954, 327], [2966, 284], [2982, 271]], "atoms_Å": "Hf 0.000 0.000 0.000; C -2.759 1.548 0.279; N -2.013 0.327 0.169; C -2.875 -0.790 -0.135; H -3.342 1.756 -0.631; H -3.476 1.522 1.115; H -2.099 2.404 0.436; H -3.607 -0.968 0.667; H -2.298 -1.713 -0.254; H -3.438 -0.637 -1.067; C 1.757 -2.258 1.068; N 0.468 -1.629 1.174; C -0.354 -2.259 2.169; H 1.671 -3.326 0.817; H 2.355 -1.793 0.278; H 2.337 -2.197 2.004; H -1.341 -1.793 2.213; H 0.087 -2.199 3.180; H -0.501 -3.331 1.961; C 0.010 -2.318 -2.078; N 0.258 -0.925 -1.813; C 0.617 -0.225 -3.022; H -0.208 -2.856 -1.154; H 0.881 -2.802 -2.547; H -0.840 -2.464 -2.764; H 0.847 0.821 -2.812; H 1.504 -0.672 -3.498; H -0.192 -0.253 -3.769; O 1.129 1.582 -0.426; C 1.598 2.608 0.377; C 0.728 2.715 1.620; N 0.464 1.377 2.147; C -0.613 1.397 3.127; C 1.665 0.819 2.759; H 1.574 3.566 -0.157; H 2.647 2.435 0.655; H 1.188 3.364 2.381; H -0.233 3.156 1.345; H -0.345 2.000 4.006; H -1.516 1.807 2.680; H -0.824 0.380 3.454; H 1.446 -0.175 3.143; H 2.462 0.727 2.021; H 2.020 1.457 3.580"}}, {"species": "Hf(NMe2)3", "name": "tris(dimethylamido)hafnium", "formula": "C6H18HfN3", "spin": "doublet", "⟨S²⟩_in_ωB97M-V": 0.752, "starts_relaxed": {"by the learned potential": 32, "by DFT, until clearly higher": 1}, "in_PBE0-D3(BJ)": {"bonds_to_the_centre": [{"ligand": "NMe2", "count": 3, "distances_Å": {"Hf–N": 2.024}, "bond_order": 1.01, "relaxed_force_constant_N_per_m": 302, "ligand's_intrinsic_charge_e": -0.33}], "angles_degrees": {"N–Hf–N": [120]}, "centre's_charge_e": {"intrinsic": 0.98, "Bader": 1.86}, "centre's_intrinsic_spin_population": 1.04, "dipole_moment_D": 0.32, "highest_filled_level_eV": -4.0, "orbital_gap_eV": 3.04, "zero_point_energy_kJ_per_mol": 639.5, "entropy_at_298_K_J_per_mol_K": 534, "strongest_harmonic_infrared_bands_[cm⁻¹,km/mol]": [[984, 354], [1293, 151], [2971, 678], [3010, 225], [3069, 131]], "atoms_Å": "Hf 0.000 0.000 0.000; C 2.575 1.302 -0.858; N 1.780 0.101 -0.957; C 2.414 -0.897 -1.779; H 2.723 1.781 -1.837; H 3.569 1.097 -0.437; H 2.100 2.036 -0.198; H 3.382 -1.215 -1.366; H 2.600 -0.523 -2.796; H 1.783 -1.784 -1.875; C -2.120 1.656 1.350; N -0.992 1.705 0.450; C -0.739 3.041 -0.024; H -1.969 2.306 2.224; H -3.052 1.972 0.860; H -2.275 0.643 1.735; H 0.094 3.054 -0.732; H -1.612 3.456 -0.546; H -0.493 3.728 0.798; C -0.179 -3.003 0.102; N -0.945 -1.782 0.170; C -2.350 -2.036 0.350; H 0.892 -2.793 0.006; H -0.301 -3.609 1.011; H -0.474 -3.627 -0.754; H -2.553 -2.567 1.292; H -2.920 -1.104 0.363; H -2.756 -2.652 -0.465"}}, {"species": "dmae", "name": "2-dimethylaminoethoxyl radical", "formula": "C4H10NO", "smiles": "CN(C)CC[O]", "spin": "doublet", "⟨S²⟩_in_ωB97M-V": 0.758}], "run_times": ["search over shapes, conformers and spins, with the learned potential OrbMol-v2, 3 runs (16 to 44 atoms): 62 to 724 s each on 4 vCPUs (AMD EPYC).", "PBE0-D3(BJ) relaxations and vibrations, in the DFT code, 2 runs (28 to 44 atoms): 367 to 1,927 s each on 16 vCPUs (AMD EPYC).", "single points in four functionals, with PBE0's charges and bond orders, in the DFT code, 2 runs (28 to 44 atoms): 234 to 442 s each on 16 vCPUs (AMD EPYC).", "PBE0-D3(BJ) relaxations and vibrations, in the DFT code (16 atoms): 90 s on 4 vCPUs (AMD EPYC).", "single points in four functionals, with PBE0's charges and bond orders, in the DFT code (16 atoms): 119 s on 4 vCPUs (AMD EPYC).", "PBE0 single points without and with spin–orbit coupling, in the DFT code (44 atoms): 50 s on 16 vCPUs (AMD EPYC).", "CCSD(T) in a triple-zeta basis, and MP2 in a quadruple-zeta one, in the DFT code (44 atoms): 227 s on one H200.", "PBE0 single points without and with spin–orbit coupling, in the DFT code (28 atoms): 122 s on 8 vCPUs (AMD EPYC).", "CCSD(T) in a triple-zeta basis, and MP2 in a quadruple-zeta one, in the DFT code (28 atoms): 174 s on one H100.", "PBE0 single points without and with spin–orbit coupling, in the DFT code (16 atoms): 62 s on 4 vCPUs (AMD EPYC).", "CCSD(T) in a triple-zeta basis, and MP2 in a quadruple-zeta one, in the DFT code (16 atoms): 837 s on 16 vCPUs (AMD EPYC).", "PBE0-D3(BJ) single points of the two unrelaxed fragments, in the DFT code (28 atoms): 33 s on 16 vCPUs (AMD EPYC)."]}